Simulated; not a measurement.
{"formula": "SmTiO3", "space_group": "Pnma", "property": "dielectric response", "method": {"name": "r²SCAN+U (U = 1.4 eV on Ti) finite displacements for the vibrations and the Born charges, by forces and Berry phases, and HSE06 perturbation theory for the electronic permittivity, at 0 K, in its magnetic order", "program": "our DFT code", "known_error": "In our tests of this method on magnetic insulators in which HSE06 gave a value, most of them with a U, the electronic permittivity was typically 5% from the measured one (12 crystals, whose mean errors reached 10%), and the static one typically 7% (15, many measured at room temperature, whose mean errors reached 21%), but no tested crystal had 4f in the core."}, "notes": ["Perturbation theory here doesn't take r²SCAN with spin, so the electronic permittivity is HSE06's, on the same structure.", "The indices and the reflectance, at normal incidence, hold well below the gap and above the vibrations, and the polarisability is by Clausius and Mossotti's relation. A single permittivity is a mean over directions, and the single index and the reflectance follow from the mean electronic permittivity. The principal indices are listed lowest first, and the birefringence is their spread.", "Tensors have x along a and y in the plane of a and b, and a Born tensor is that of the atom at its site's listed position, with a row for each direction of the field. An element's sites are numbered in the structure's order.", "The listed frequencies are harmonic, at Γ and transverse, with each degenerate set given once. Stability away from Γ wasn't calculated.", "The remaining notes are on the crystal's structure and ground state.", "Sm is calculated as trivalent, with its 4f electrons held in the core, so their moment and levels are left out. Its PAW file is pslibrary's, regenerated with an added f projector that was set by agreement with VASP.", "Sm's empty 4f level may really lie below the conduction band, and narrow the gap.", "r²SCAN+U can choose the wrong magnetic order, or give one to a crystal that really has none.", "A U can give moments to a compound with one d electron that really has none, as it does the metal SrVO₃, and VO₂, whose ions really pair."], "caution": "Some of these results are doubtful; see the notes after them.", "structure": {"cell": {"a": 5.774, "b": 7.699, "c": 5.422}, "sites": [["Sm", "4c", 0.0712, 0.25, 0.4787], ["Ti", "4a", 0, 0, 0], ["O", "4c", 0.4668, 0.25, 0.6108], ["O", "8d", 0.1937, 0.5524, 0.6955]], "relaxed_in": "r²SCAN+U (U = 1.4 eV on Ti)", "starting_structure": "a calculated one from the Materials Project"}, "values": {"static_permittivity": 18.8, "electronic_permittivity": 4.92, "ionic_permittivity": 13.9, "refractive_index": 2.22, "principal_refractive_indices": [2.183, 2.233, 2.238], "birefringence": 0.055, "reflectance_below_the_gap": 0.143, "electronic_polarisability_Å3_per_formula_unit": 8.15, "static_permittivity_tensor": [[17.2, 0, 0], [0, 20.5, 0], [0, 0, 18.9]], "electronic_permittivity_tensor": [[4.99, 0, 0], [0, 4.76, 0], [0, 0, 5.01]], "born_charges_e": [{"site": "Sm", "mean": 4.07, "tensor": [[4.08, 0, 0.18], [0, 3.91, 0], [0.32, 0, 4.21]]}, {"site": "Ti", "mean": 3.7, "tensor": [[3.6, -0.19, -0.45], [-0.26, 3.87, -0.29], [-0.26, -0.08, 3.64]]}, {"site": "O1", "mean": -2.69, "tensor": [[-2.06, 0, -0.55], [0, -3.51, 0], [-0.5, 0, -2.51]]}, {"site": "O2", "mean": -2.54, "tensor": [[-2.81, 0.14, 0.52], [0.13, -2.14, 0.07], [0.6, 0.01, -2.67]]}], "infrared_active_frequencies_cm-1": [112, 123, 171, 185, 197, 208, 269, 299, 299, 322, 322, 334, 339, 346, 359, 369, 395, 411, 438, 483, 487, 501, 523, 525, 543], "permittivity_that_each_adds": [0.11, 0.03, 2.3, 1.89, 0.01, 1.02, 0.18, 0.25, 0.39, 0.62, 1.22, 0.03, 0.21, 0.01, 1.9, 1.1, 0.28, 1.05, 0.26, 0.01, 0.04, 0.33, 0.28, 0.39, 0.0], "other_optical_frequencies_cm-1": [95, 109, 111, 128, 133, 136, 164, 180, 228, 247, 258, 262, 281, 284, 285, 301, 312, 333, 348, 366, 383, 432, 434, 462, 475, 481, 500, 503, 514, 609, 639, 648], "highest_polar_longitudinal_frequency_cm-1": 685}, "ground_state": {"method": "r²SCAN+U", "program": "our DFT code", "energy_above_hull_meV_per_atom": 0, "magnetic_order_without_4f_moments": "ferromagnetic"}, "notes_on_the_results": {"notes": ["Of the 13.9 that the ions add to the mean permittivity, 2.30 comes from the vibration at 171 cm⁻¹ (kinetic energy 43% O, 33% Sm and 24% Ti), 1.90 from that at 359 cm⁻¹ (50% O and 49% Ti) and 1.89 from that at 185 cm⁻¹ (36% Sm, 35% O and 29% Ti). The lowest vibration that adds 0.1 or more is at 112 cm⁻¹ (84% Sm and 12% Ti), and adds 0.11. The polar vibrations' mean frequency, weighted by what each adds and taken over inverse squares, is 244 cm⁻¹.", "The lowest optical vibration's kinetic energy is 92% Sm, and the highest one's 100% O.", "Where the gap without exact exchange is narrow or closed, as it is here, HSE06's electronic permittivity can be far off.", "The structure's symmetry forbids piezoelectricity.", "For comparison, the crystal was relaxed again and calculated wholly in PBEsol, with a U of 4 eV on Ti. Its volume there is 0.5% smaller. Its gap on the k-mesh is then 2.21 eV. That gives a mean electronic permittivity of 5.23 and a static one of 18.7, with the lowest vibration at 94 cm⁻¹. That relaxation, and any run in PBEsol with phonons or Berry phases, count in this record's times, but not in its values.", "The remaining notes are on the crystal's structure and ground state.", "The lowest calculated mixture of competing phases rests on the fitted energy of Ti, with which that metal's compounds are usually off by 0.1 eV for each of its atoms, and seldom by over 0.3. Alloys and other metal-rich compounds of Ti are left out in r²SCAN+U, and one of them might lower the mixture."]}, "run_times": {"this_property": ["Our DFT code, r²SCAN+U finite-difference Γ-point phonons with their ground state (20 atoms, 96 k-points, spin-polarised): 13 min on 16 vCPUs (AMD EPYC).", "Our DFT code, r²SCAN+U single point with Berry-phase polarisation, 18 runs (20 atoms, 245 k-points, spin-polarised): 20 to 81 s each on 16 vCPUs (AMD EPYC), summing to 19 min.", "Our DFT code, HSE06 single point (20 atoms, 36 k-points, spin-polarised): 4.1 min on 16 vCPUs (AMD EPYC).", "Our DFT code, HSE06 DFPT permittivity and Born charges with their ground state (20 atoms, 36 k-points, spin-polarised): 41 min on 32 vCPUs (AMD EPYC).", "Our DFT code, PBEsol+U single point, 5 runs (20 atoms, spin-polarised): from 13 s (36 k-points) to 81 s (160 k-points) on 4 vCPUs (AMD EPYC), summing to 2.4 min.", "Our DFT code, PBEsol+U search for the lowest filling of the orbitals, 2 runs (20 atoms, 18 k-points, spin-polarised, light settings): 11 s to 1.9 min each on 4 vCPUs (AMD EPYC).", "Our DFT code, PBEsol+U relaxation (20 atoms, 36 k-points, spin-polarised, 6 steps): 2.1 min on 4 vCPUs (AMD EPYC).", "Our DFT code, PBEsol+U single point with band energies, 2 runs (20 atoms, 160 k-points, spin-polarised): 18 s (bands at 23 k-points) and 23 s (bands at 73 k-points) on 16 vCPUs (AMD EPYC).", "Our DFT code, PBEsol+U DFPT Γ-point phonons, permittivity and Born charges with their ground state (20 atoms, 72 k-points, 288-point k-mesh for the field's response in a reduced basis, spin-polarised): 15 min on 16 vCPUs (AMD EPYC).", "Together these used 36 vCPU-hours."]}}